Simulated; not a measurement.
{"formula": "(NH4)2SnF6", "space_group": "P-3m1", "property": "refractive index and optical absorption", "method": {"name": "r²SCAN+rVV10 by independent particles, moved to HSE06's gap, without excitons, local fields, phonons or spin–orbit coupling", "program": "dft", "known_error": "In our tests on three crystals of molecules or rare-gas atoms the refractive index was 6 to 9% too high, partly because their relaxed cells are denser than the measured ones."}, "notes": ["The onsets rest on HSE06's gap, which is too narrow in such crystals, and leave out excitons, which lower a real edge and so take back much of that error, or reverse it. In our two tests, that gap lay 0.3 and 0.4 eV above the measured edge of absorption.", "The remaining notes are on the crystal's structure and ground state.", "In a crystal of molecules, the gap in r²SCAN+rVV10 was typically 35 to 45% narrower than by G₀W₀ in our tests."], "values": {"refractive_index_at_long_wavelengths": 1.46, "electronic_permittivity": 2.13, "refractive_index_at_589_nm": 1.47, "birefringence_at_long_wavelengths": 0.001, "birefringence_at_589_nm": 0.001, "abbe_number": 94, "onset_of_direct_absorption_at_1_per_μm_eV": 8.05, "onset_above_band_gap_eV": 0.2, "onset_of_direct_absorption_at_10_per_μm_eV": 8.43, "direct_absorption_at_589_nm_per_μm": 0, "efficiency_of_an_ideal_solar_cell_0.5_μm_thick_by_direct_absorption_percent": 0.0}, "structure": {"cell": {"a": 5.974, "c": 4.67}, "sites": [["N", "2d", "1/3", "2/3", 0.3037], ["H", "2d", "1/3", "2/3", 0.0847], ["H", "6i", 0.2409, 0.7591, 0.3816], ["Sn", "1a", 0, 0, 0], ["F", "6i", 0.1579, 0.8421, 0.7634]], "relaxed_in": "r²SCAN+rVV10", "starting_structure": "a calculated one from the Materials Project"}, "ground_state": {"method": "r²SCAN+rVV10", "program": "dft", "energy_above_hull_meV_per_atom": 0, "magnetic_order": "none"}, "notes_on_the_results": {"notes": ["Every transition is moved up by 1.53 eV, which makes the least direct gap 7.85 eV, as in HSE06. That is also its band gap.", "The transition across r²SCAN+rVV10's least direct gap, at Γ, is forbidden or nearly so: its Kane energy 2|p|²/m is under 0.01 eV. The first transition at that point whose mean Kane energy is 1 eV or more lies 0.17 eV higher.", "Some polarisation reaches 1 per μm at 8.02 eV, and at 8.21 eV all of them do, a spread of 0.19 eV. By axis, it is first reached at 8.21 eV across c and 8.02 eV along c.", "Up to 15 eV, the mean ε₂, smoothed by 0.1 eV, has peaks of 1.2 at 9.4 eV, 2.0 at 11.7 eV, 1.8 at 13.2 eV and 1.9 at 14.2 eV."]}, "run_times": {"this_property": ["HSE06 single point with band energies (17 atoms, 48 k-points, bands at 1 k-point): 10 s on 16 vCPUs (AMD EPYC).", "r²SCAN+rVV10 single point with independent-particle optics (17 atoms, 150 k-points, 78 bands, k·p interpolation between the k-points): 35 s on 4 vCPUs (AMD EPYC).", "r²SCAN+rVV10 single point with independent-particle optics (17 atoms, 150 k-points, 1 k-point for the optics, 29 empty bands): 11 s on 4 vCPUs (AMD EPYC).", "Together these used 5.7 vCPU-minutes."]}}